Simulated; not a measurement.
{"formula": "Ti6C4Sb", "space_group": "Cmcm", "property": "orbital make-up of the electronic states", "method": {"name": "r²SCAN, with Löwdin's projections of the states", "program": "our DFT code", "known_error": "In our tests on 61 crystals, our DFT code and VASP agreed within 0.05 eV on a centre and 1 point on a share nine times in ten, but another choice of orbitals often changes a share by 10 to 60% of itself, and typically moves a centre by 0.1 eV, or by 0.3 for an early metal's d and 0.7 for a metal's p."}, "notes": ["Our DFT code projects the states on free atoms' orbitals, made orthogonal by Löwdin's method, and our own script averages over energy, so counts and shares are approximate.", "A shell's centre is the mean energy of the middle 80% of its filled states, over all its element's atoms, and its marks are the means around their 10% and 90% points. Its count includes its share of the bonds, so a formally empty shell has one too.", "Energies are from the Fermi level, and states are counted down to −17 eV. A shell may have gaps between its marks, so its centre is a mean and needn't be a level. Weight in a distant band can pull a mark far out, and the centre too.", "Densities of states are of both spins, and are converged to about 5%, except beside narrow peaks and in dips. Those at the Fermi level are averaged over about 0.1 eV, so beside a steep edge they take in its tail.", "The rest of the states lies in shells that aren't named, such as most elements' outer s, or in no orbital, as between the atoms. Most metals' empty p shells aren't projected on, so their neighbours' counts and shares take in part of that weight.", "These states are calculated without spin–orbit coupling, which would split Sb 5p."], "structure": {"cell": {"a": 3.181, "b": 10.448, "c": 16.55}, "sites": [["Ti", "4a", 0, 0, 0], ["Ti", "4c", 0, 0.1269, 0.25], ["Ti", "8f", 0, 0.275, 0.575], ["Ti", "8f", 0, 0.4676, 0.1431], ["C", "8f", 0, 0.0916, 0.1201], ["C", "8f", 0, 0.3607, 0.0393], ["Sb", "4c", 0, 0.8352, 0.25]], "relaxed_in": "r²SCAN", "starting_structure": "a calculated one from the Alexandria database"}, "values": {"filled_shells": {"Ti 3d": {"electrons_per_atom": 2.8, "centre_eV": -2.74, "lower_mark_eV": null, "upper_mark_eV": -0.6}, "C 2p": {"electrons_per_atom": 3.4, "centre_eV": -3.36, "lower_mark_eV": -5.0, "upper_mark_eV": -2.1}, "Sb 5s": {"electrons_per_atom": 1.5, "centre_eV": -10.7, "lower_mark_eV": -12.1, "upper_mark_eV": -7.3}, "Sb 5p": {"electrons_per_atom": 3.7, "centre_eV": -4.06, "lower_mark_eV": -6.2, "upper_mark_eV": -2.0}}, "states_at_the_fermi_level_per_eV_per_atom": 0.28, "mean_states_per_eV_per_atom_in_ranges_from_the_fermi_level": {"−1.5 to 0 eV": 0.34, "−0.3 to 0 eV": 0.3, "0 to 0.3 eV": 0.33, "0 to 1.5 eV": 0.53}, "shares_at_the_fermi_level_percent": {"Ti 3d": 86, "C 2p": 6, "Sb 5p": 4, "the rest": 3}, "states_at_the_fermi_level_per_eV_per_atom_of_its_element": {"Ti 3d": 0.44, "C 2p": 0.049, "Sb 5s": 0.004, "Sb 5p": 0.14}}, "ground_state": {"method": "r²SCAN", "program": "our DFT code", "energy_above_hull_meV_per_atom": 20, "magnetic_order": "none"}, "notes_on_the_results": {"notes": ["Part of Ti 3d lies far down, among the s bands, which pull its lower mark down to −7.3 eV, so that isn't given as a value.", "Within 1.5 eV of the Fermi level the density of states, per eV and atom and averaged over about 0.1 eV, is highest (0.85) at the upper end of that range. Within 1.5 eV of the Fermi level it is lowest (0.19) at the lower end of that range."]}, "run_times": {"this_property": ["Our DFT code, r²SCAN single point with density of states (22 atoms, 432 k-points, 1,936-point k-mesh for the density of states): 98 s on 16 vCPUs (AMD EPYC)."]}}